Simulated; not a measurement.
{"formula": "SrMg3Al8", "space_group": "P3m1", "property": "Bader charges", "method": {"name": "r²SCAN, with Bader's analysis of the density", "program": "our DFT code", "known_error": "In our tests on over 100 crystals, our DFT code's and VASP's mean charges of an element differed by 0.01 e in the median, and by about 0.3 e at most, in perchlorates, where our DFT code's match a calculation with all the electrons."}, "notes": ["Sites are numbered by element in the order of the structure's list, and are given only where an element's atoms differ by 0.05 e or more.", "A Bader charge is not an oxidation state: in a salt it's usually smaller, and in an alloy it also counts how the atoms share the space.", "Our own script averages the atoms' charges, and gives any maximum of the density on a bond between two like atoms of a non-metal or metalloid to those atoms.", "Electrons between the atoms, as in an electride, count as an atom's unless the density has a maximum there."], "values": {"mean_charges_e": {"Sr": 1.15, "Mg": 1.5, "Al": -0.71}, "charges_of_unlike_sites_e": {"Mg1": 1.53, "Mg2": 1.51, "Mg3": 1.45, "Al1": -0.78, "Al2": -0.71, "Al3": -0.59, "Al4": -0.79}, "mean_basin_volumes_Å3": {"Sr": 18.3, "Mg": 7.7, "Al": 24.5}}, "structure": {"cell": {"a": 5.498, "c": 9.052}, "sites": [["Sr", "1a", 0, 0, 0], ["Mg", "1a", 0, 0, 0.38], ["Mg", "1b", "1/3", "2/3", 0.4989], ["Mg", "1b", "1/3", "2/3", 0.8495], ["Al", "1c", "2/3", "1/3", 0.4421], ["Al", "1c", "2/3", "1/3", 0.934], ["Al", "3d", 0.4973, 0.5027, 0.1992], ["Al", "3d", 0.8365, 0.1635, 0.6783]], "relaxed_in": "r²SCAN", "starting_structure": "a calculated one from the Alexandria database"}, "ground_state": {"method": "r²SCAN", "program": "our DFT code", "energy_above_hull_meV_per_atom": 58, "magnetic_order": "none"}, "run_times": {"this_property": ["Our DFT code, r²SCAN single point with Bader charges (12 atoms, 450 k-points): 32 s on 4 vCPUs (AMD EPYC)."]}}